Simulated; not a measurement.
{"formula": "AlTaO4", "space_group": "Pbcn", "property": "point defect", "of": {"defect": "O vacancy", "site": ["O", "8d", 0.2261, 0.1873, 0.081]}, "method": {"name": "r²SCAN supercell at one k-point, searched from several starting structures in PBEsol, corrected for its size, and set against HSE06's band edges", "program": "VASP 6.6.1, with our DFT code for the band edges and the permittivity, and pydefect 0.10.1 for the correction", "known_error": "Seven anion vacancies' levels were 0.6 eV from measured ones on average; formation energies were 0.5 eV off for Schottky and Frenkel pairs, nearly all in halides, and a like calculation of neutral oxygen vacancies was 0.8 eV off."}, "notes": ["In such a compound of Ta, HSE06's gap may be too wide as well as too narrow, and the levels' depths err with it. The edges' error also passes into the formation energies of charged states, and of those with a shallow or localised carrier.", "The remaining notes are on the crystal's structure and ground state.", "In a wide-gap oxide of Ti, V, Nb, Ta, Mo or W, the gap in r²SCAN is typically 0 to 15% below the measured edge of absorption, by our tests."], "caution": "Some of these results are doubtful; see the notes after them.", "values": {"host_band_gap_eV": 4.96, "stable_charges": [2, 1, 0], "further_charges_may_be_stable": true, "transition_levels": [{"charges": "+2/+1", "above_valence_band_eV": 3.77, "below_conduction_band_eV": 1.18}, {"charges": "+1/0", "above_valence_band_eV": 4.11, "below_conduction_band_eV": 0.84}], "formation_energy_with_fermi_level_at_valence_band_top_eV": {"+2": -5.29, "+1": -1.52, "0": 2.6}, "formation_energy_with_fermi_level_in_mid_gap_eV": -0.33, "growth_for_these_energies": {"favours_the_defect": "most", "chemical_potentials_from_elements_at_0_K_eV": {"O": -4.37}, "in_equilibrium_with": ["solid Al₂O₃ from the Materials Project", "solid Al₂Ta₆O₁₁ from our own calculations"]}, "opposite_growth": {"chemical_potentials_from_elements_at_0_K_eV": {"O": -1.1}, "in_equilibrium_with": ["O₂ gas at 1000 K and 1 bar"], "adds_to_formation_energy_eV": 3.27}, "unpaired_electrons": {"+2": 0, "+1": 1, "0": 0}, "capture_of_a_carrier": {"charge_before": 1, "captures": "hole", "zero_phonon_line_eV": 3.78, "relaxation_energy_eV": 1.16, "mean_phonon_energy_meV": 63, "huang_rhys_factor": 18.5, "classical_barrier_to_nonradiative_capture_eV": 1.46, "emission_peak_if_radiative_eV": 2.61, "emission_width_at_300_K_eV": 0.7}}, "structure": {"cell": {"a": 4.473, "b": 11.286, "c": 4.759}, "sites": [["Al", "4c", 0, 0.0651, 0.25], ["Ta", "4c", 0, 0.3319, 0.25], ["O", "8d", 0.2261, 0.1873, 0.081], ["O", "8d", 0.2329, 0.0573, 0.5771]], "relaxed_in": "r²SCAN", "starting_structure": "a measured one from the Crystallography Open Database"}, "ground_state": {"method": "r²SCAN", "program": "our DFT code", "energy_above_hull_meV_per_atom": 0, "magnetic_order": "none"}, "notes_on_the_results": {"notes": ["Charges from +2 to 0 were calculated, in a supercell of 96 atoms whose images lie 9.5 Å apart. There, at one mean-value k-point, away from Γ, VASP relaxed seven defect structures with PBEsol, and then, with r²SCAN, the best at each charge that the defect held. A relaxation stops, often at its first step in the second functional, once it is predicted to gain under 4 meV more in the first or 8 meV in the second, and that gain is counted. One that runs out of steps may have up to 50 meV left. The size correction (after Kumagai and Oba) uses a static permittivity of 17 to 46 by axis. Of two sites it is on the one that is lowest at a charge of +2, by 0.32 eV in PBEsol. Its other charges were started only there, and on another site its levels may differ.", "Aligned by the mean electrostatic potential, HSE06's valence-band top lies 0.79 eV below r²SCAN's, and its conduction-band bottom 0.28 eV above r²SCAN's, whose gap is 3.88 eV with the supercell's settings. These values leave out spin–orbit coupling, which narrows the ground state's gap by 0.02 eV. Unless it is said below, a deep level stays put while those edges move, so its depth changes by that edge's shift.", "At a charge of +2, its nearest Al (at first 1.89 Å away) moves about 0.25 Å outwards, and its 2 nearest Ta (at first 2.01 to 2.08 Å away) move about 0.3 Å outwards. At a charge of +1, with one unpaired electron and 49% of the atoms' spin on two Ta, its nearest Al (at first 1.89 Å away) moves about 0.1 Å outwards, and its 2 nearest Ta (at first 2.01 to 2.08 Å away) move about 0.15 Å outwards. At a charge of 0, its nearest Al (at first 1.89 Å away) moves about 0.05 Å inwards, and its 2 nearest Ta (at first 2.01 to 2.08 Å away) move by under 0.05 Å on average.", "At a charge of +1 the defect can capture a hole from the valence-band top, which frees 3.78 eV. The atoms then move, by 3.1 amu^½ Å in mass-weighted distance, and give 1.16 eV to phonons, so the emission peaks at 2.61 eV. Of that relaxation, 0.37 eV is the correction for the cell's size, mostly for the ions' polarisation beyond it. The motion and its forces are only those within the cell. By the forces that set off that motion, the phonons' mean energy is 63 meV, and so the Huang–Rhys factor is 19. That makes the band 0.64 eV wide at half its height in the cold, and 0.70 eV at 300 K. The two states' parabolas cross 1.5 eV up, which is the classical barrier to capture without light. Any error in HSE06's gap passes into these energies. Stiff modes rule the phonons' mean energy, so the Huang–Rhys factor is a lower bound. The hole is taken from its band's edge, though by this method it first traps itself in this crystal, by 0.70 eV, which would lower the zero-phonon line by as much. In our tests in GaN, this method's emission peaks were 0.15 to 0.9 eV too low.", "No run was made at a negative charge, since the search stops where PBEsol shows no level of the defect's own for more electrons, so such a state isn't ruled out.", "O₂ is taken as no richer than at 1000 K and 1 bar, and all else is at 0 K. With the Fermi level less than 2.65 eV above the valence-band top its energy is below zero, so it would form until it had pushed the Fermi level back."]}, "run_times": {"this_property": ["Our DFT code, r²SCAN single point (24 atoms, 40 k-points): 12 s on 4 vCPUs (Intel Xeon Platinum 8259CL).", "Our DFT code, HSE06 single point with band energies (24 atoms, 30 k-points, bands at 3 k-points): 61 s on 16 vCPUs (AMD EPYC).", "Our DFT code, r²SCAN single point with band energies (24 atoms, 108 k-points, bands at 4 k-points): 14 s on 4 vCPUs (AMD EPYC).", "Our DFT code, r²SCAN DFPT Γ-point phonons, permittivity and Born charges with their ground state (24 atoms, 40 k-points, further k-points of its own for the field's response): 39 s on 16 vCPUs (AMD EPYC).", "pydefect, finite-size charge corrections, 9 runs: 2 to 3 s each on 4 vCPUs, summing to 22 s.", "Its runs, timed or not, include those on the perfect crystal, and any on an element, but not those behind its hull of competing phases."]}}